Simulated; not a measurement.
{"formula": "SrNi2Rh3", "space_group": "P6/mmm", "property": "optical response and colour of a metal", "method": {"name": "r²SCAN", "program": "dft", "known_error": "In our tests on 21 metals, its reflectance near 633 nm missed the measured one by 4 percentage points in the median, but by 19 to 28 in copper, TiN and AuAl₂, and in an earlier test by 38 in VN."}, "notes": ["The spectrum is that of independent particles, without local fields or spin–orbit coupling. The free electrons' damping isn't calculated, but taken as 0.1 eV. The transitions between bands are smeared by 0.1 eV, and their lifetimes, which would smooth peaks and dips, are left out.", "A reflectance is a flat surface's at normal incidence, and the colour is that of its mirror reflection in daylight. They and ε are means over polarisations. The film is free-standing and has that mean ε, and the sunlight is AM1.5G. The sphere is far smaller than the wavelength, and a value for a range is a mean over photon energy.", "These are the figures of the magnetic order that is given, and can change much with that order. The plasma energy and colour can be far off if the moments are false.", "The lowest plasmon is taken as the first energy at which ε₁ rises through zero with an ε₂ under 2, or under 5 if that zero is sharp. The strongest peak of energy loss can lie far higher. Over 8 eV ε₁ often grazes zero, so the plasmon can be many eV wide, and another zero could have counted. Its energy hasn't been tested against measurement."], "caution": "The crystal's structure or ground state is in some doubt; see the notes after the results.", "structure": {"cell": {"a": 5.289, "c": 3.977}, "sites": [["Sr", "1a", 0, 0, 0], ["Ni", "2c", "1/3", "2/3", 0], ["Rh", "3g", 0.5, 0, 0.5]], "relaxed_in": "r²SCAN", "starting_structure": "a calculated one from the Alexandria database"}, "values": {"unscreened_plasma_energy_of_free_electrons_eV": 4.61, "least_unscreened_plasma_energy_over_polarisations_eV": 4.02, "polarisation_of_plasmon_and_onset": "across c", "lowest_plasmon_eV": 9.54, "interband_onset_eV": null, "reflectance_percent": {"450 nm": 70, "550 nm": 72, "633 nm": 70, "650 nm": 71}, "permittivity_at_633_nm": {"ε1": -15, "ε2": 25}, "interband_ε2": {"0.5 eV": 95, "0.75 eV": 66, "1 eV": 53, "1.25 eV": 45, "1.5 eV": 35, "2 eV": 24, "3 eV": 9.0, "5 eV": 5.2}, "plasmonic_quality_−ε1/ε2_at_633_nm": 0.61, "colour_CIELAB": {"L*": 88, "a*": -2, "b*": 1, "C*": 2}, "sunlight_absorbed_by_an_opaque_piece_percent": 27, "daylight_through_a_10_nm_film_percent": 17, "width_of_hyperbolic_range_eV": 0.0, "absorption_of_a_small_sphere_in_water_um2_per_um3": {"400 to 700 nm": 13, "700 to 1350 nm": 3.1}, "mean_interband_ε2_from_800_to_2500_nm": 55}, "ground_state": {"method": "r²SCAN", "program": "dft", "energy_above_hull_meV_per_atom": 58, "magnetic_order": "antiferromagnetic", "kind_of_order_is_decided_in_this_method": false}, "notes_on_the_results": {"notes": ["The free electrons' plasma energy is 4.61 eV (4.9 across c and 4.0 along c). The plasmon is given for light polarised across c, where the crystal conducts best. With the transitions between bands, the lowest plasmon lies at 9.54 eV, where that polarisation's ε₁ rises through zero and ε₂, with the free electrons' part, is 1.2.", "For light polarised across c, the ε₂ of the transitions between bands is already over 1 at 0.3 eV, the lowest energy that is looked at, so no onset is given. A clear window, in which it stays under 1 just above the plasmon, is looked for only where the plasmon lies under 5 eV.", "The absorption of a small sphere of it in water has no strong, clear peak between 0.5 and 5 eV, but rises to 98 μm² per μm³ by 5 eV. The sphere's plasmon needs ε₁ near −3.5 and a small ε₂.", "The remaining notes are on the crystal's structure and ground state.", "The magnetic order is undecided, since the lowest states are too close to rank with confidence. DFT often gives a metal weak moments that the real one lacks, so this one's may not be real."]}, "run_times": {"this_property": ["r²SCAN single point with independent-particle optics (6 atoms, 1,300 k-points, 110 bands, k·p interpolation between the k-points, spin-polarised): 3.3 min on 4 vCPUs (AMD EPYC)."]}}